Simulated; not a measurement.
{"formula": "TiV2Pd9", "space_group": "P4/mmm", "property": "magnetocrystalline anisotropy and orbital moments", "method": {"name": "r²SCAN with spin–orbit coupling, in the projected form, by second variation, summed by tetrahedra", "program": "dft", "known_error": "On 20 ferromagnetic metals in our tests, given their measured structures and orders, it had the measured easy direction for 16 and the anisotropy constant within a factor of two for 10, but another order can reverse its sign. r²SCAN has no unique form for spins that can tilt. On 60 random magnets with small cells, in the DFT code but with smearing, older PAW data and coarser k-meshes, the spin–orbit part in its multicollinear form, which we trust less, differed from the projected form's by a median of 21%, and had the other sign for 6. In the projected form, second variation came within 10% of self-consistent runs for 56 of the 58 of those that had both."}, "notes": ["The anisotropy is for 0 K, and includes the dipolar energy. We haven't tested the orbital moments against measurements.", "The remaining notes are on the crystal's structure and ground state.", "r²SCAN can give a metal moments that are too large, or that the real one lacks, and can choose the wrong order."], "values": {"anisotropy_constant_MJ_per_m3": -0.057, "anisotropy_energy_meV_per_magnetic_atom": -0.031, "easy_plane_at_right_angles_to": "c", "direction_is_clear_of_the_k_point_error": true, "orbital_moments_μB": {"spins along c": {"V": -0.004}, "spins along a": {"V": 0.0}}}, "structure": {"cell": {"a": 3.888, "c": 11.643}, "sites": [["Ti", "1a", 0, 0, 0], ["V", "2g", 0, 0, 0.3368], ["Pd", "1c", 0.5, 0.5, 0], ["Pd", "2e", 0, 0.5, 0.5], ["Pd", "2h", 0.5, 0.5, 0.3323], ["Pd", "4i", 0, 0.5, 0.1658]], "relaxed_in": "r²SCAN", "starting_structure": "a calculated one from the Alexandria database"}, "ground_state": {"method": "r²SCAN", "program": "dft", "energy_above_hull_meV_per_atom": 2, "magnetic_order": "antiferromagnetic"}, "notes_on_the_results": {"notes": ["In the calculated order, spins are opposed in all of the V–V pairs at 3.80 Å and in all at 3.89 Å. The real crystal's pattern can be another.", "Spin–orbit coupling is added to the collinear state by second variation. In r²SCAN the spin moments within atomic spheres are V ±1.84 μB.", "The spins lie in the plane at right angles to c. Along c they cost 0.0314 meV per magnetic atom more, so K = −0.057 MJ/m³, to within about 0.017 from the k-points and how they are summed.", "In meV per magnetic atom, the energy along a less that along c is made of −0.053 from spin–orbit coupling in second variation with smearing, +0.019 from removing the smearing and +0.003 from the dipolar fields between the atoms (without a sample's shape). Half the change in each element's spin–orbit energy is Ti +0.002, V +0.014, Pd −0.067. That splits what two elements cause together equally between them, and would add up to the first part if second order were exact.", "Orbital moments are means over a site's atoms, projected on orthogonalised (Löwdin) atomic orbitals, in second variation, and positive where parallel to the atom's spin.", "The dipolar part is summed over the spin density of the run without spin–orbit coupling. It leaves out each atom's field on itself, taking an atom to be all the points that lie nearest to it. With touching spheres as the atoms, it would be +0.0026 meV per magnetic atom, in place of +0.0028.", "In its projected form, r²SCAN sees the spin density only along the direction that is being tested, so a tilt of the spins away from that direction has no exchange field.", "The finest k-mesh has 1,024 points. The directions' energies are summed on it by tetrahedra, which have no smearing but converge more slowly with the k-mesh. The density, the spin and orbital moments and the elements' shares have a Gaussian smearing of 0.1 eV. The PAW data and the cutoff, of 429 eV, are the defaults of the DFT code."]}, "run_times": {"this_property": ["r²SCAN single point (24 atoms, 128 k-points, spin-polarised): 70 s on 8 vCPUs (Intel Xeon).", "NumPy and SciPy, dipolar sum over the spin density: 16 s on 8 vCPUs (Intel Xeon).", "r²SCAN single point with force-theorem magnetic anisotropy, continued from the converged state, 2 runs (24 atoms, 128 k-points, spin-polarised): 4.3 min and 13 min (1,024-point k-mesh for the non-self-consistent bands) on 8 vCPUs (Intel Xeon).", "Together these used 2.5 vCPU-hours."]}}